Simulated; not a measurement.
{"material": "TiRh₃ on AlN(10-10)", "family": "contacts to nitride semiconductors", "design": {"semiconductor": "AlN", "face": "(10-10)", "contact": "TiRh3"}, "name": "TiRh₃ on AlN(10-10)", "semiconductor": "AlN", "semiconductor_face": "(10-10)", "contact": "TiRh3", "contact_structure": "relaxed from COD 1537861", "contact_space_group": "Pm-3m", "spin": "none, so any magnetic order is left out", "terminating_element": null, "segregated_element": null, "method": "Periodic cells of alternating semiconductor and contact, each with two interfaces and its own orientation of the contact, which takes the strain. The learned potential PET-MAD chose each cell's endings and arrangement. Our DFT code then relaxed all but the semiconductor's middle in r²SCAN (PAW, 480 eV). A barrier joins r²SCAN's Fermi level to the bulk's HSE06 band edges through the electrostatic potential in that middle, with spin–orbit coupling in the valence edge. It and the interface energy are means of the cell's two interfaces. The interface energy is against the bulk semiconductor and the strained contact, whose strain energy is the learned potential's, at the chemical potentials given, which are in the middle of any range that is left free, and against the pure element for any added atoms. That with no reservoir has each cell at the potentials that favour it least, of those that the two crystals allow. A relaxation has settled once its forces are under 0.12 eV/Å and the next step promises under 0.03 eV, or once they are under 0.35 eV/Å and two steps have gained under 0.03 eV.", "check_against_measurements": {"summary": "This method failed its comparison with measurements on such contacts. Against published electron barriers of 13 contacts on GaN and AlN, it was 1.16 eV off (root mean square), though studies of n-type and p-type layers differ by more than that among themselves. Within one study, the difference between two contacts was 1.00 eV off, which is worse than the 0.42 eV of predicting none. AlGaN₂, BN, most compounds and interface energies are unchecked. That comparison came before the search was made to favour stoichiometric faces, and a rerun of most of its cases was still worse than predicting none. The calculated gaps of GaN and AlN are 3.15 and 5.61 eV, against a measured 3.43 (Liu et al., MRS Proceedings) and 6.02 (Physical Review B 82, 075208, 2010). So these values are this method's, and aren't known to be a real contact's.", "properties": {}}, "notes": ["with one cell, the barrier is that of the arrangement found, and another search could give a different one", "every interface is clean and at 0 K; the search lets the outer 3 to 4 Å of each crystal mix, which for a reactive metal can take up most or all of the contact, as that may be only 11 Å thick", "the search is short and can miss the lowest arrangement, and the barriers have no image lowering or band bending", "the k-mesh is shifted to leave out the zone's centre, so states at a band's very edge aren't sampled; a negative barrier means that the Fermi level lies in the band, and its size is rough", "VASP supplied the band edges' small steps from the k-mesh to the true extrema, and the spin–orbit shift", "in choosing the cells, any more or less N than a stoichiometric face has was priced at whichever end of the semiconductor's range of chemical potentials favours it least"], "electron_barrier_eV": 2.89, "hole_barrier_eV": 2.72, "hse06_band_gap_eV": 5.61, "interface_energy_J_per_m2": 2.06, "interface_energy_with_no_reservoir_J_per_m2": 3.0, "values_are": "means over the cells", "cells_without_a_result": 0, "barrier_standard_error_eV": 0.27, "barrier_standard_error_is": "from the 0.27 eV by which such a contact's cells usually scatter", "chemical_potentials_against_the_elements_eV": {"Al": -1.63, "N": -1.63, "Ti": -1.35, "Rh": -0.45}, "cells": [{"contact_face": "(110)", "contact_strains_percent": [6.3, -6.1], "area_angstrom2": 61.8, "formula": "Al72N72Rh44Ti20", "electron_barrier_eV": 2.89, "hole_barrier_eV": 2.72, "interface_energy_J_per_m2": 2.06, "k_mesh": [4, 4, 1], "largest_force_eV_per_angstrom": 0.096, "relaxation_settled": true, "thickest_mixed_layer_angstrom": 0.0, "contact_atoms": 64, "contact_atoms_over_3.6_angstrom_from_the_semiconductors": 45, "structure_from_the_learned_potential": {"lattice_angstrom": [[6.212, 0.0, 0.0], [0.0, 9.947, 0.0], [-1.572, 4.908, 39.568]], "species": ["Ti", "Ti", "Ti", "Rh", "Rh", "Rh", "Rh", "Rh", "Rh", "Rh", "Rh", "Rh", "Ti", "Ti", "Ti", "Ti", "Al", "Al", "N", "Al", "N", "Al", "N", "N", "N", "N", "Al", "Al", "N", "N", "Al", "Al", "Al", "N", "Al", "N", "Al", "Al", "N", "N", "N", "N", "N", "N", "Al", "Al", "Al", "Al", "Al", "N", "Al", "N", "Al", "N", "Al", "N", "Al", "N", "Al", "N", "Al", "N", "Al", "N", "Al", "N", "Al", "N", "Al", "N", "Al", "N", "Al", "N", "Al", "N", "Al", "N", "Al", "N", "Al", "N", "Al", "N", "Al", "N", "Al", "N", "Al", "N", "Al", "N", "Al", "N", "Al", "N", "Al", "N", "Al", "N", "Al", "N", "Al", "N", "Al", "N", "Al", "N", "Al", "N", "Al", "N", "Al", "N", "Al", "N", "Al", "N", "Al", "N", "Al", "N", "Al", "N", "Al", "N", "Al", "N", "Al", "Al", "Al", "Al", "N", "N", "N", "N", "Al", "N", "N", "Al", "N", "Al", "Al", "N", "N", "Al", "Al", "Al", "N", "N", "N", "Al", "N", "Al", "N", "Al", "N", "N", "Al", "Al", "Rh", "Ti", "Ti", "Ti", "Rh", "Ti", "Rh", "Rh", "Rh", "Rh", "Rh", "Rh", "Rh", "Rh", "Rh", "Ti", "Ti", "Ti", "Rh", "Rh", "Rh", "Rh", "Rh", "Rh", "Ti", "Ti", "Ti", "Rh", "Rh", "Rh", "Rh", "Rh", "Rh", "Rh", "Rh", "Rh", "Ti", "Ti", "Ti", "Rh", "Rh", "Rh", "Rh", "Rh", "Rh", "Rh", "Rh", "Rh"], "cartesian_positions_angstrom": [[3.442, 4.684, -15.787], [1.538, 7.706, -15.744], [5.442, 1.365, -15.661], [5.597, 6.329, -15.554], [4.073, 8.458, -14.734], [1.472, 3.06, -15.33], [6.899, 9.401, -14.174], [3.836, 5.829, -13.583], [5.452, 3.921, -14.267], [2.657, 0.958, -14.4], [1.244, 5.607, -13.67], [4.866, 0.685, -13.259], [3.461, 2.951, -13.211], [5.853, 7.495, -13.107], [0.434, 2.316, -12.978], [2.563, 7.9, -13.031], [3.074, 5.035, -11.295], [-0.016, 9.899, -11.235], [-0.054, 8.008, -11.18], [3.133, 0.119, -11.244], [3.128, 3.102, -11.248], [0.024, 4.992, -11.343], [3.046, 8.156, -11.163], [0.082, 3.098, -11.187], [4.655, 5.57, -10.373], [4.674, 0.608, -10.286], [4.711, 2.503, -10.343], [4.6, 7.459, -10.288], [1.546, 0.627, -10.365], [1.546, 5.569, -10.316], [1.605, 2.525, -10.269], [1.505, 7.45, -10.274], [4.66, 4.98, -8.54], [4.669, 3.085, -8.55], [4.657, 9.95, -8.49], [4.641, 8.052, -8.517], [1.551, 9.961, -8.52], [1.551, 4.981, -8.509], [1.572, 3.086, -8.506], [1.536, 8.063, -8.516], [6.205, 5.571, -7.635], [3.109, 5.572, -7.636], [3.101, 0.601, -7.629], [6.215, 0.601, -7.629], [6.215, 2.5, -7.62], [3.125, 2.5, -7.614], [3.093, 7.468, -7.607], [6.198, 7.467, -7.609], [3.104, 0.014, -5.819], [3.104, 8.063, -5.831], [3.108, 4.987, -5.825], [3.11, 3.088, -5.834], [6.214, 0.015, -5.821], [6.209, 8.063, -5.833], [6.21, 4.987, -5.825], [6.212, 3.088, -5.837], [1.553, 7.475, -4.931], [1.553, 5.576, -4.931], [1.553, 2.501, -4.931], [1.553, 0.602, -4.931], [4.659, 7.475, -4.931], [4.659, 5.576, -4.931], [4.659, 2.501, -4.931], [4.659, 0.602, -4.931], [4.659, 0.014, -3.138], [4.659, 8.062, -3.138], [4.659, 4.988, -3.138], [4.659, 3.089, -3.138], [1.553, 0.014, -3.138], [1.553, 8.062, -3.138], [1.553, 4.988, -3.138], [1.553, 3.089, -3.138], [3.106, 7.475, -2.242], [3.106, 5.576, -2.242], [3.106, 2.501, -2.242], [3.106, 0.602, -2.242], [6.212, 7.475, -2.242], [6.212, 5.576, -2.242], [6.212, 2.501, -2.242], [6.212, 0.602, -2.242], [6.212, 0.014, -0.448], [6.212, 8.062, -0.448], [6.212, 4.988, -0.448], [6.212, 3.089, -0.448], [3.106, 0.014, -0.448], [3.106, 8.062, -0.448], [3.106, 4.988, -0.448], [3.106, 3.089, -0.448], [4.659, 7.475, 0.448], [4.659, 5.576, 0.448], [4.659, 2.501, 0.448], [4.659, 0.602, 0.448], [1.553, 7.475, 0.448], [1.553, 5.576, 0.448], [1.553, 2.501, 0.448], [1.553, 0.602, 0.448], [1.553, 0.014, 2.242], [1.553, 8.062, 2.242], [1.553, 4.988, 2.242], [1.553, 3.089, 2.242], [4.659, 0.014, 2.242], [4.659, 8.062, 2.242], [4.659, 4.988, 2.242], [4.659, 3.089, 2.242], [6.212, 7.475, 3.138], [6.212, 5.576, 3.138], [6.212, 2.501, 3.138], [6.212, 0.602, 3.138], [3.106, 7.475, 3.138], [3.106, 5.576, 3.138], [3.106, 2.501, 3.138], [3.106, 0.602, 3.138], [3.106, 0.014, 4.931], [3.106, 8.062, 4.931], [3.106, 4.988, 4.931], [3.106, 3.089, 4.931], [6.212, 0.014, 4.931], [6.212, 8.062, 4.931], [6.212, 4.988, 4.931], [6.212, 3.089, 4.931], [1.554, 7.471, 5.82], [1.55, 5.574, 5.839], [1.551, 2.503, 5.815], [1.551, 0.604, 5.831], [4.658, 7.475, 5.826], [4.66, 5.577, 5.836], [4.662, 2.501, 5.817], [4.66, 0.602, 5.836], [1.548, 9.954, 7.607], [4.667, 9.957, 7.618], [4.661, 4.991, 7.622], [1.547, 4.992, 7.628], [4.668, 3.088, 7.623], [1.551, 3.092, 7.617], [1.555, 8.058, 7.626], [4.66, 8.061, 7.642], [3.106, 2.493, 8.468], [3.101, 0.596, 8.505], [3.108, 5.58, 8.519], [6.222, 2.501, 8.503], [0.008, 0.605, 8.536], [6.222, 7.459, 8.508], [3.099, 7.469, 8.525], [6.203, 5.564, 8.556], [3.119, 3.101, 10.262], [3.089, 9.952, 10.27], [3.098, 4.999, 10.3], [0.022, 9.963, 10.322], [0.044, 8.076, 10.308], [0.028, 3.096, 10.346], [3.085, 8.073, 10.365], [6.2, 5.004, 10.374], [4.639, 0.659, 11.134], [1.627, 2.514, 11.238], [1.56, 5.522, 11.182], [4.648, 2.55, 11.106], [1.579, 0.601, 11.232], [4.618, 5.648, 11.236], [1.543, 7.366, 11.333], [4.695, 7.556, 11.182], [1.928, 4.401, 12.995], [1.622, 9.756, 13.094], [4.34, 0.687, 13.073], [4.208, 5.813, 13.207], [-0.126, 8.029, 13.33], [0.026, 3.077, 13.57], [3.891, 8.728, 14.4], [4.073, 3.634, 14.393], [2.156, 1.907, 14.328], [2.085, 6.98, 14.12], [0.017, 5.479, 14.565], [6.055, 0.628, 14.618], [1.902, 9.478, 15.851], [-0.055, 2.959, 15.953], [4.036, 6.174, 15.84], [2.022, 4.565, 15.873], [6.097, 7.88, 15.914], [3.988, 1.202, 16.054], [4.018, 3.711, 17.216], [-0.123, 0.393, 17.3], [1.952, 7.003, 17.15], [1.949, 2.02, 17.222], [4.018, 8.67, 17.171], [-0.131, 5.398, 17.269], [-0.152, 2.902, 18.645], [1.962, 9.486, 18.542], [4.008, 6.193, 18.571], [1.931, 4.521, 18.589], [4.013, 1.228, 18.625], [-0.109, 7.85, 18.583], [1.919, 2.066, 19.915], [4.034, 8.665, 19.927], [-0.137, 5.38, 19.976], [-0.119, 0.387, 19.96], [1.965, 6.994, 19.947], [3.987, 3.723, 19.978], [4.032, 1.216, 21.27], [-0.126, 7.82, 21.279], [1.927, 4.574, 21.35], [-0.128, 2.932, 21.316], [1.959, 9.484, 21.248], [4.016, 6.185, 21.365], [-0.155, 0.378, 22.648], [1.874, 7.085, 22.739], [3.992, 3.782, 22.718], [4.05, 8.623, 22.659], [-0.087, 5.324, 22.831], [1.996, 1.998, 22.57]]}, "structure_relaxed_in_r2scan": {"lattice_angstrom": [[6.212, 0.0, 0.0], [0.0, 9.947, 0.0], [-1.547, 4.978, 39.617]], "species": ["Ti", "Ti", "Ti", "Rh", "Rh", "Rh", "Rh", "Rh", "Rh", "Rh", "Rh", "Rh", "Ti", "Ti", "Ti", "Ti", "Al", "Al", "N", "Al", "N", "Al", "N", "N", "N", "N", "Al", "Al", "N", "N", "Al", "Al", "Al", "N", "Al", "N", "Al", "Al", "N", "N", "N", "N", "N", "N", "Al", "Al", "Al", "Al", "Al", "N", "Al", "N", "Al", "N", "Al", "N", "Al", "N", "Al", "N", "Al", "N", "Al", "N", "Al", "N", "Al", "N", "Al", "N", "Al", "N", "Al", "N", "Al", "N", "Al", "N", "Al", "N", "Al", "N", "Al", "N", "Al", "N", "Al", "N", "Al", "N", "Al", "N", "Al", "N", "Al", "N", "Al", "N", "Al", "N", "Al", "N", "Al", "N", "Al", "N", "Al", "N", "Al", "N", "Al", "N", "Al", "N", "Al", "N", "Al", "N", "Al", "N", "Al", "N", "Al", "N", "Al", "N", "Al", "N", "Al", "Al", "Al", "Al", "N", "N", "N", "N", "Al", "N", "N", "Al", "N", "Al", "Al", "N", "N", "Al", "Al", "Al", "N", "N", "N", "Al", "N", "Al", "N", "Al", "N", "N", "Al", "Al", "Rh", "Ti", "Ti", "Ti", "Rh", "Ti", "Rh", "Rh", "Rh", "Rh", "Rh", "Rh", "Rh", "Rh", "Rh", "Ti", "Ti", "Ti", "Rh", "Rh", "Rh", "Rh", "Rh", "Rh", "Ti", "Ti", "Ti", "Rh", "Rh", "Rh", "Rh", "Rh", "Rh", "Rh", "Rh", "Rh", "Ti", "Ti", "Ti", "Rh", "Rh", "Rh", "Rh", "Rh", "Rh", "Rh", "Rh", "Rh"], "cartesian_positions_angstrom": [[3.423, 4.631, -15.834], [1.535, 7.592, -15.767], [5.355, 1.252, -15.698], [5.567, 6.388, -15.532], [3.88, 8.507, -14.833], [1.522, 3.055, -15.291], [6.912, 9.322, -14.227], [3.849, 5.857, -13.575], [5.463, 3.964, -14.311], [2.599, 0.964, -14.252], [1.23, 5.632, -13.635], [4.895, 0.668, -13.273], [3.466, 2.985, -13.219], [5.832, 7.537, -13.109], [0.384, 2.367, -13.015], [2.542, 7.838, -13.009], [3.098, 5.061, -11.285], [-0.018, 9.934, -11.252], [-0.056, 8.038, -11.175], [3.127, 0.124, -11.27], [3.143, 3.13, -11.25], [0.042, 5.026, -11.348], [3.04, 8.151, -11.153], [0.084, 3.119, -11.198], [4.677, 5.585, -10.342], [4.662, 0.624, -10.282], [4.713, 2.516, -10.361], [4.602, 7.469, -10.299], [1.551, 0.636, -10.353], [1.561, 5.581, -10.29], [1.613, 2.532, -10.301], [1.496, 7.457, -10.278], [4.668, 4.988, -8.547], [4.673, 3.092, -8.545], [4.654, 9.959, -8.511], [4.643, 8.062, -8.51], [1.554, 9.971, -8.54], [1.557, 4.984, -8.517], [1.574, 3.088, -8.511], [1.537, 8.073, -8.506], [6.213, 5.575, -7.623], [3.114, 5.576, -7.626], [3.102, 0.605, -7.623], [6.215, 0.604, -7.628], [6.219, 2.502, -7.633], [3.127, 2.504, -7.626], [3.094, 7.473, -7.616], [6.199, 7.472, -7.616], [3.104, 0.016, -5.83], [3.104, 8.064, -5.825], [3.109, 4.988, -5.834], [3.11, 3.089, -5.83], [6.214, 0.016, -5.833], [6.21, 8.064, -5.826], [6.211, 4.986, -5.832], [6.212, 3.087, -5.834], [1.553, 7.475, -4.931], [1.553, 5.576, -4.931], [1.553, 2.501, -4.931], [1.553, 0.602, -4.931], [4.659, 7.475, -4.931], [4.659, 5.576, -4.931], [4.659, 2.501, -4.931], [4.659, 0.602, -4.931], [4.659, 0.014, -3.138], [4.659, 8.062, -3.138], [4.659, 4.988, -3.138], [4.659, 3.089, -3.138], [1.553, 0.014, -3.138], [1.553, 8.062, -3.138], [1.553, 4.988, -3.138], [1.553, 3.089, -3.138], [3.106, 7.475, -2.242], [3.106, 5.576, -2.242], [3.106, 2.501, -2.242], [3.106, 0.602, -2.242], [6.212, 7.475, -2.242], [6.212, 5.576, -2.242], [6.212, 2.501, -2.242], [6.212, 0.602, -2.242], [6.212, 0.014, -0.448], [6.212, 8.062, -0.448], [6.212, 4.988, -0.448], [6.212, 3.089, -0.448], [3.106, 0.014, -0.448], [3.106, 8.062, -0.448], [3.106, 4.988, -0.448], [3.106, 3.089, -0.448], [4.659, 7.475, 0.448], [4.659, 5.576, 0.448], [4.659, 2.501, 0.448], [4.659, 0.602, 0.448], [1.553, 7.475, 0.448], [1.553, 5.576, 0.448], [1.553, 2.501, 0.448], [1.553, 0.602, 0.448], [1.553, 0.014, 2.242], [1.553, 8.062, 2.242], [1.553, 4.988, 2.242], [1.553, 3.089, 2.242], [4.659, 0.014, 2.242], [4.659, 8.062, 2.242], [4.659, 4.988, 2.242], [4.659, 3.089, 2.242], [6.212, 7.475, 3.138], [6.212, 5.576, 3.138], [6.212, 2.501, 3.138], [6.212, 0.602, 3.138], [3.106, 7.475, 3.138], [3.106, 5.576, 3.138], [3.106, 2.501, 3.138], [3.106, 0.602, 3.138], [3.106, 0.014, 4.931], [3.106, 8.062, 4.931], [3.106, 4.988, 4.931], [3.106, 3.089, 4.931], [6.212, 0.014, 4.931], [6.212, 8.062, 4.931], [6.212, 4.988, 4.931], [6.212, 3.089, 4.931], [1.554, 7.47, 5.83], [1.551, 5.572, 5.83], [1.552, 2.501, 5.828], [1.552, 0.602, 5.826], [4.658, 7.474, 5.835], [4.659, 5.576, 5.825], [4.66, 2.499, 5.826], [4.66, 0.6, 5.83], [1.546, 9.954, 7.619], [4.665, 9.956, 7.627], [4.658, 4.988, 7.621], [1.544, 4.989, 7.634], [4.661, 3.086, 7.614], [1.551, 3.088, 7.618], [1.554, 8.057, 7.62], [4.658, 8.06, 7.632], [3.106, 2.493, 8.498], [3.101, 0.598, 8.504], [3.107, 5.578, 8.505], [6.213, 2.497, 8.515], [0.005, 0.602, 8.528], [6.219, 7.462, 8.521], [3.099, 7.471, 8.538], [6.198, 5.568, 8.532], [3.12, 3.098, 10.278], [3.091, 9.952, 10.288], [3.09, 4.993, 10.299], [0.015, 9.963, 10.339], [0.038, 8.079, 10.298], [0.005, 3.093, 10.31], [3.089, 8.072, 10.344], [6.188, 4.994, 10.361], [4.638, 0.65, 11.15], [1.595, 2.533, 11.252], [1.545, 5.529, 11.137], [4.654, 2.559, 11.169], [1.574, 0.612, 11.217], [4.611, 5.64, 11.22], [1.545, 7.375, 11.346], [4.695, 7.559, 11.188], [1.918, 4.444, 12.971], [1.678, 9.83, 13.078], [4.413, 0.616, 13.104], [4.233, 5.802, 13.183], [-0.157, 8.089, 13.343], [0.045, 3.116, 13.649], [3.898, 8.633, 14.542], [4.046, 3.692, 14.42], [2.174, 1.9, 14.335], [2.1, 7.058, 13.992], [0.06, 5.516, 14.536], [6.079, 0.618, 14.656], [1.932, 9.534, 15.876], [-0.121, 2.898, 15.996], [4.032, 6.16, 15.814], [2.011, 4.526, 15.961], [6.156, 7.844, 15.95], [3.968, 1.226, 16.107], [4.02, 3.758, 17.269], [-0.102, 0.393, 17.338], [1.988, 6.998, 17.219], [1.937, 2.081, 17.269], [4.041, 8.674, 17.196], [-0.121, 5.412, 17.272], [-0.152, 2.927, 18.683], [1.975, 9.498, 18.563], [4.022, 6.188, 18.582], [1.931, 4.533, 18.63], [4.028, 1.255, 18.647], [-0.093, 7.874, 18.611], [1.918, 2.077, 19.931], [4.028, 8.69, 19.946], [-0.146, 5.411, 19.98], [-0.097, 0.388, 19.982], [1.983, 6.982, 19.98], [3.997, 3.726, 20.032], [4.039, 1.215, 21.218], [-0.129, 7.879, 21.23], [1.928, 4.589, 21.313], [-0.114, 2.949, 21.358], [1.972, 9.49, 21.311], [4.059, 6.196, 21.415], [-0.196, 0.4, 22.698], [1.844, 7.121, 22.71], [3.996, 3.828, 22.75], [4.072, 8.565, 22.721], [-0.026, 5.332, 22.908], [2.039, 1.989, 22.567]]}}], "notes_on_the_results": {"notes": ["the search could add or remove atoms at the chemical potentials given, as if from a reservoir, and the interface energy includes what that gained; had the two crystals been their only source, with pure elements left over, the same cells would give 3.00 J/m², or less if those elements reacted in turn"]}, "run_times": ["structure search with the learned potential PET-MAD (208 atoms): 1,028 s on 16 vCPUs (AMD EPYC).", "r²SCAN relaxation in our DFT code (208 atoms): 364 s on 16 vCPUs (AMD EPYC).", "r²SCAN single point in our DFT code (208 atoms): 1,578 s on 16 vCPUs (AMD EPYC)."]}